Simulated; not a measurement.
{"formula": "RbK2YF6", "space_group": "P2_1/c", "property": "relaxed structure and formation energy", "method": {"name": "r²SCAN", "program": "dft", "known_error": "On oxides and halides in our tests, it missed measured formation enthalpies by 0.07 eV per atom and volumes by 1% on average. Its competing phases and elements may have used any of our builds. Put on one zero, their energies agreed within 0.13 meV per atom in nine of ten, but about one magnetic run in fifty ended in another state."}, "notes": ["A learned potential took the relaxation's first steps, and DFT finished it. No distortion of lower symmetry was looked for, except any that an order of spins or orbitals brings, so the crystal may be unstable against one.", "The hull is built from a list of measured and predicted phases of these elements, in the same method. Most of those were relaxed by a learned potential and then loosely by DFT, which in a few left the potential's cell as it was.", "In our tests the cohesive energies of 22 transition metals missed by 0.4 eV per atom on average, and a compound carries its elements' errors in proportion.", "A label such as F1 counts that element's sites, in the structure's order.", "The formation energy is relative to bcc Rb, bcc K, hcp Y (ferromagnetic in r²SCAN, unlike the real metal; the moments lower that metal by about 40 meV per Y atom) and F₂ molecules.", "The gap of a halide in r²SCAN is typically 25 to 35% too narrow, by our tests."], "values": {"formation_energy_eV_per_atom": -3.564, "energy_above_hull_meV_per_atom": 28, "cohesive_energy_eV_per_atom": 4.75, "band_gap_eV": 7.16, "gap_is_direct": false, "least_direct_gap_eV": 7.26, "density_g_per_cm3": 3.12, "volume_Å3_per_atom": 19.5, "magnetic_order": "none", "dimensions_of_bonding": 3, "is_polar": false, "nearest_neighbours_Å": {"Y–F": 2.16, "K–F": 2.62, "Rb–F": 2.67}, "neighbours": {"Rb": "6 F (2 at 2.67, 2 at 2.80 and 2 at 2.85 Å) [RbF₆ octahedron, angles 76 to 104°]", "K": "7 F (6 at 2.62 to 2.88 and 1 at 3.33 Å) [1 more F at 3.77 Å]", "Y": "6 F (2 at 2.16, 2 at 2.18 and 2 at 2.19 Å) [YF₆ octahedron, angles 86 to 94°]", "F1": "1 Y at 2.16 Å, 3 K (1 at 2.62, 1 at 2.88 and 1 at 3.33 Å) and 1 Rb at 2.67 Å", "F2": "1 Y at 2.19 Å, 2 K at 2.66 and 2.84 Å and 1 Rb at 2.85 Å", "F3": "1 Y at 2.18 Å, 2 K at 2.64 and 2.65 Å and 1 Rb at 2.80 Å"}, "shortest_distances_of_other_pairs_Å": {"Rb–K": 3.7, "K–Y": 3.81}, "lowest_mixture_of_other_formulas": [{"formula": "K2YF5", "space_group": "Pnma", "share_of_atoms": 0.4, "formation_energy_eV_per_atom": -3.769, "structure_is_from": "the Materials Project"}, {"formula": "Rb2YF5", "space_group": "Pnma", "share_of_atoms": 0.4, "formation_energy_eV_per_atom": -3.746, "structure_is_by_analogy": true}, {"formula": "KF", "space_group": "Fm-3m", "share_of_atoms": 0.2, "formation_energy_eV_per_atom": -2.929, "structure_is_from": "the Materials Project"}], "energy_above_that_mixture_meV_per_atom": 28}, "structure": {"cell": {"a": 6.371, "b": 6.747, "c": 10.907, "beta": 123.69}, "sites": [["Rb", "2a", 0, 0, 0], ["K", "4e", 0.217, 0.0478, 0.7311], ["Y", "2d", 0.5, 0, 0.5], ["F", "4e", 0.1763, 0.1608, 0.464], ["F", "4e", 0.2471, 0.7442, 0.4036], ["F", "4e", 0.4105, 0.0918, 0.2846]], "relaxed_in": "r²SCAN", "before_relaxation": {"source": "a calculated one from the Alexandria database", "space_group": "P2_1/c", "cell": {"a": 6.484, "b": 6.798, "c": 11.208, "beta": 123.89}, "sites": [["Rb", "2a", 0, 0, 0], ["K", "4e", 0.2214, 0.0449, 0.7304], ["Y", "2d", 0.5, 0, 0.5], ["F", "4e", 0.1758, 0.1587, 0.4637], ["F", "4e", 0.256, 0.7382, 0.4087], ["F", "4e", 0.4053, 0.0877, 0.2857]]}}, "notes_on_the_results": {"notes": ["Another structure of this formula, one from the Materials Project in space group Fm-3m, lies 113 meV per atom above the crystal.", "No moments survive from a start with parallel spins.", "The band gap is indirect, from the zone-boundary point k = (0.5, 0, 0) to Γ. The least direct gap lies at Γ. Here k is in the reciprocal axes of the conventional cell."]}, "run_times": {"relaxation_and_ground_state": ["The learned potential PET-MAD, first guess at the structure, which DFT may not use (20 atoms): 10 s on 4 vCPUs (AMD EPYC).", "r²SCAN single point (20 atoms, 24 k-points, spin-polarised): 27 s on 4 vCPUs (Intel Xeon).", "r²SCAN single point (20 atoms, 96 k-points): 14 s on 16 vCPUs (Intel Xeon).", "r²SCAN relaxation (20 atoms, 24 k-points, 5 steps): 16 s on 16 vCPUs (Intel Xeon).", "r²SCAN single point with band energies, 2 runs (20 atoms, 24 k-points): 9 s (bands at 36 k-points) and 12 s (bands at 79 k-points) on 16 vCPUs (Intel Xeon).", "Together these used 16 vCPU-minutes."]}}